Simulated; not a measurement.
{"material": "amorphous Si₇₀La₂₁B₉ oxynitride with 41% N", "family": "silicate glasses and oxynitrides", "design": {"base": "Si", "second": "B", "second_percent": 9, "third": "La", "third_percent": 21, "fourth": null, "fourth_percent": 0, "nitrogen": 41}, "nominal_atomic_percent": {"B": 3.55, "La": 8.28, "N": 24.83, "O": 35.73, "Si": 27.61}, "method": "One cell of this glass, which learned potentials quenched from the melt and DFT then relaxed. One cell's values scatter about the glass's. Springs kept the hot anions from pairing. So fast a quench leaves more disorder than a real glass has, and the composition may really crystallise or unmix. VASP then calculated the cells in r²SCAN+rVV10 at one k-point, without spin. A cell counts as relaxed if no force is over 0.15 eV/Å. A learned potential proposes how the ions follow a strain or a field, and directions in which it slides are pinned. That can leave one cell's modulus a fifth too high. The moduli are Voigt's averages, an upper bound. Neighbours are counted within 1.32 times the cation's usual distance to its three nearest anions, and their means are over the cations. The mean bond length averages each kind of bond's median. The formation energy is from the elements' crystals and molecules, whose runs had their own cutoff and k-meshes, with no correction. ε∞ and the Born charges are plain r²SCAN's. The spectrum is VASP's r²SCAN+U, with a U of 3 eV on La's 4f shell, in Dudarev's form. It is of independent electrons on a 2×2×2 mesh, with the empty bands raised by HSE06's shift from r²SCAN+U's levels. Tauc's line is fitted where α is 30,000 to 200,000 per cm, and no gap is given where it ends well below the cells' lowest transitions. The index is at 633 nm, from ε∞ in a finite field, with that spectrum's dispersion.", "check_against_measurements": {"summary": "Against measurements on dense films and bulk glasses of oxides and oxynitrides, this method's mean error, and its root-mean-square error in a change, were: density 1% low and 5% (45 cases); Young's modulus 18% low and 21% (29 cases); index 1% high and 3% (34 cases); dielectric constant κ 3% low and 37% (76 cases); Tauc gap 13% low and 23% (31 cases, and 1 with no value). Over amorphous materials of all sorts, they were 1% high and 2% for 50 bond lengths, and 1% high and 13% for 53 coordination numbers. No formation energy or thermal conductivity was compared. Those cases had no U on La, so the Tauc gap and the index with it haven't been compared with measurements.", "properties": {"density": {"bar": "met", "least_change_taken_as_resolved": "12%"}, "Young's modulus": {"bar": "missed, with an error in a change of 21% (23% among films), against a bar of 11% and 64% for predicting no change", "least_change_taken_as_resolved": "26%"}, "refractive index": {"bar": "missed, with an error in a change of 4.1% among films, against a bar of 3.5% and 19% for predicting no change", "least_change_taken_as_resolved": "7%"}, "dielectric constant κ": {"bar": "missed, with an error in a change of 37% (45% among films), against a bar of 15% and 90% for predicting no change", "least_change_taken_as_resolved": "57%"}, "Tauc gap": {"bar": "missed, with an error in a change of 23%, against a bar of 9% and 39% for predicting no change", "least_change_taken_as_resolved": "26%"}, "mean bond length": {"bar": "missed, with an error in a change of 2.7% among films, against a bar of 2% and 22% for predicting no change", "least_change_taken_as_resolved": "4%"}, "mean coordination number": {"bar": "missed, with an error in a change of 13% (15% among films), against a bar of 10% and 69% for predicting no change", "least_change_taken_as_resolved": "17%"}}}, "atoms_in_the_cell": {"B": 4, "La": 9, "N": 25, "O": 36, "Si": 27}, "density_g_per_cm3": 3.687, "youngs_modulus_gpa": 98.397, "mean_coordination": 4.6, "mean_bond_length_angstrom": 1.974, "formation_energy_ev_per_atom": -2.266, "static_dielectric_constant": 9.106, "refractive_index": 1.861, "tauc_gap_ev": 4.484, "bulk_modulus_gpa": 64.299, "shear_modulus_gpa": 39.519, "electronic_dielectric_constant": 3.371, "hse06_gap_between_levels_at_gamma_ev": 4.331, "failures": [], "structure_from_the_learned_potential": {"cubic_cell_side_angstrom": 11.059, "positions_angstrom": {"B": [[1.384, 5.29, 5.169], [3.253, 10.255, 2.889], [1.118, 7.243, 8.491], [3.746, 10.248, 0.57]], "La": [[4.105, 8.832, 8.277], [10.461, 8.563, 5.134], [9.599, 10.869, 10.149], [5.242, 2.46, 5.862], [1.973, 7.328, 3.058], [6.791, 7.045, 6.408], [6.916, 5.956, 2.313], [8.055, 3.926, 9.27], [3.907, 4.121, 2.693]], "N": [[6.477, 7.877, 3.947], [9.65, 8.84, 0.391], [5.033, 4.646, 0.496], [9.646, 6.698, 6.59], [8.516, 1.789, 4.44], [4.319, 6.534, 9.378], [3.904, 9.033, 3.068], [4.422, 7.265, 5.509], [3.006, 10.929, 1.49], [0.38, 6.164, 4.611], [2.678, 10.863, 8.876], [10.845, 7.205, 9.171], [10.464, 3.049, 1.469], [0.289, 6.996, 0.909], [0.001, 10.899, 8.196], [8.712, 7.602, 2.71], [2.556, 1.987, 6.588], [4.285, 4.878, 7.045], [0.833, 4.469, 6.215], [1.483, 4.758, 2.231], [4.557, 9.577, 10.884], [6.343, 8.89, 7.468], [10.653, 2.056, 6.407], [1.714, 8.381, 8.039], [0.756, 4.413, 10.629]], "O": [[6.925, 8.817, 10.148], [3.603, 2.38, 0.599], [8.834, 9.463, 8.595], [1.122, 1.587, 0.047], [1.761, 8.666, 4.999], [0.628, 10.768, 5.571], [9.264, 4.251, 5.498], [5.906, 2.437, 3.429], [3.573, 3.887, 9.416], [4.434, 6.452, 2.929], [8.261, 4.463, 0.446], [8.054, 6.201, 8.694], [10.188, 4.865, 8.468], [1.858, 2.196, 2.471], [6.836, 2.494, 7.793], [6.532, 0.498, 5.599], [2.709, 5.231, 4.732], [7.95, 1.955, 1.657], [6.949, 0.129, 9.113], [9.824, 2.429, 10.052], [9.213, 10.828, 6.095], [0.038, 8.751, 2.9], [4.722, 1.037, 7.86], [8.173, 3.936, 2.94], [3.266, 10.487, 6.368], [2.614, 10.98, 3.868], [11.0, 3.068, 4.005], [0.796, 9.432, 10.283], [6.767, 9.351, 1.67], [8.148, 10.097, 3.907], [5.532, 7.224, 0.642], [5.222, 4.665, 4.677], [5.688, 2.336, 10.053], [1.763, 5.846, 8.497], [1.068, 3.153, 8.445], [2.804, 6.232, 0.534]], "Si": [[10.087, 8.054, 1.819], [3.671, 5.274, 8.511], [2.357, 1.436, 1.111], [4.785, 7.823, 3.901], [2.141, 10.208, 5.221], [6.047, 1.413, 8.713], [5.964, 8.809, 0.358], [0.687, 4.618, 8.955], [7.993, 0.232, 5.072], [0.639, 3.349, 2.603], [7.536, 8.823, 3.05], [10.415, 5.41, 5.777], [8.811, 3.368, 1.476], [1.134, 2.856, 6.82], [1.277, 9.937, 8.754], [0.043, 2.849, 10.951], [1.265, 5.563, 0.755], [7.251, 9.511, 8.693], [10.652, 0.376, 6.695], [9.816, 2.75, 5.079], [4.495, 3.321, 10.636], [9.591, 6.462, 8.259], [7.478, 2.402, 3.201], [4.399, 6.182, 11.015], [4.155, 5.608, 5.556], [10.922, 8.093, 10.64], [3.097, 0.686, 7.522]]}}, "structure_relaxed_by_dft": {"cubic_cell_side_angstrom": 11.028, "positions_angstrom": {"B": [[1.372, 5.284, 5.146], [3.24, 10.239, 2.887], [1.158, 7.226, 8.478], [3.7, 10.209, 0.56]], "La": [[4.168, 8.811, 8.243], [10.398, 8.552, 5.064], [9.614, 10.87, 10.138], [5.216, 2.45, 5.836], [1.969, 7.318, 3.019], [6.792, 6.991, 6.404], [6.874, 5.931, 2.313], [8.008, 3.959, 9.247], [3.866, 4.079, 2.689]], "N": [[6.457, 7.839, 3.925], [9.612, 8.823, 0.383], [4.999, 4.617, 0.519], [9.61, 6.708, 6.552], [8.468, 1.77, 4.436], [4.36, 6.481, 9.33], [3.9, 9.02, 3.039], [4.407, 7.25, 5.502], [2.957, 10.892, 1.484], [0.366, 6.16, 4.588], [2.695, 10.853, 8.891], [10.849, 7.181, 9.137], [10.415, 3.05, 1.451], [0.277, 6.974, 0.903], [0.021, 10.867, 8.183], [8.717, 7.579, 2.745], [2.565, 1.989, 6.572], [4.264, 4.829, 6.998], [0.822, 4.461, 6.192], [1.477, 4.742, 2.217], [4.515, 9.517, 10.863], [6.396, 8.871, 7.395], [10.611, 2.042, 6.387], [1.775, 8.361, 8.058], [0.738, 4.408, 10.577]], "O": [[6.853, 8.771, 10.078], [3.571, 2.355, 0.577], [8.864, 9.392, 8.611], [1.072, 1.566, 0.03], [1.747, 8.639, 4.975], [0.611, 10.731, 5.557], [9.212, 4.242, 5.486], [5.854, 2.409, 3.41], [3.576, 3.846, 9.377], [4.391, 6.44, 2.917], [8.201, 4.471, 0.46], [8.042, 6.226, 8.674], [10.162, 4.866, 8.399], [1.828, 2.182, 2.451], [6.826, 2.511, 7.765], [6.479, 0.47, 5.589], [2.7, 5.216, 4.704], [7.911, 1.937, 1.646], [6.983, 0.128, 9.069], [9.748, 2.44, 10.021], [9.164, 10.789, 6.108], [0.052, 8.772, 2.851], [4.736, 1.018, 7.843], [8.132, 3.913, 2.947], [3.244, 10.45, 6.375], [2.622, 10.968, 3.879], [10.947, 3.057, 3.991], [0.799, 9.419, 10.274], [6.77, 9.307, 1.649], [8.129, 10.067, 3.902], [5.515, 7.186, 0.642], [5.211, 4.648, 4.631], [5.697, 2.315, 10.039], [1.799, 5.806, 8.464], [1.046, 3.12, 8.42], [2.784, 6.233, 0.5]], "Si": [[10.055, 8.034, 1.805], [3.665, 5.236, 8.471], [2.32, 1.419, 1.088], [4.766, 7.814, 3.893], [2.13, 10.18, 5.217], [6.061, 1.408, 8.687], [5.933, 8.772, 0.352], [0.684, 4.6, 8.903], [7.953, 0.221, 5.076], [0.615, 3.341, 2.588], [7.522, 8.787, 3.042], [10.373, 5.4, 5.751], [8.765, 3.361, 1.47], [1.123, 2.84, 6.79], [1.305, 9.918, 8.749], [0.019, 2.854, 10.902], [1.251, 5.543, 0.743], [7.28, 9.472, 8.654], [10.614, 0.366, 6.688], [9.766, 2.734, 5.066], [4.49, 3.295, 10.611], [9.579, 6.474, 8.222], [7.43, 2.373, 3.194], [4.387, 6.145, 10.978], [4.143, 5.592, 5.523], [10.886, 8.076, 10.605], [3.099, 0.694, 7.525]]}}, "run_times": ["melt and quench on the learned potential PET-MAD-S 1.6 (with VASP's single points, to correct its pressure), 6 runs (99 to 104 atoms): 4,836 to 9,850 s each on 4 vCPUs (AMD EPYC, Intel Xeon).", "r²SCAN+rVV10 relaxation in VASP, 6 runs (99 to 104 atoms): 398 to 1,307 s each on 16 vCPUs (AMD EPYC).", "r²SCAN response to a field in VASP, 4 runs (99 to 104 atoms): 1,143 to 3,416 s each on 16 vCPUs (AMD EPYC, Intel Xeon).", "r²SCAN+rVV10 force constants in VASP, 4 runs (99 to 104 atoms): 534 to 1,429 s each on 16 vCPUs (AMD EPYC, Intel Xeon).", "r²SCAN+rVV10 elastic constants in VASP, 6 runs (99 to 104 atoms): 1,136 to 1,388 s each on 16 vCPUs (AMD EPYC, Intel Xeon).", "HSE06 levels in VASP, 4 runs (99 to 104 atoms): 114 to 278 s each on 16 vCPUs (AMD EPYC, Intel Xeon).", "r²SCAN+U levels in VASP, 4 runs (99 to 104 atoms): 196 to 335 s each on 4 vCPUs (AMD EPYC, Intel Xeon).", "r²SCAN+U optical spectrum in VASP, 4 runs (99 to 104 atoms): 458 to 842 s each on 16 vCPUs (AMD EPYC, Intel Xeon)."]}